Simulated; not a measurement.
{"formula": "V4CrFe", "space_group": "P4/mmm", "property": "relaxed structure and formation energy", "method": {"name": "r²SCAN", "program": "dft", "known_error": "On magnetic metals in our tests, it missed measured formation enthalpies by 0.08 eV per atom and volumes by 2% on average. Its competing phases and elements may have used any of our builds. Put on one zero, their energies agreed within 0.13 meV per atom in nine of ten, but about one magnetic run in fifty ended in another state."}, "notes": ["A learned potential took the relaxation's first steps, and DFT finished it. No distortion of lower symmetry was looked for, except any that an order of spins or orbitals brings, so the crystal may be unstable against one.", "The hull is built from a list of measured and predicted phases of these elements, in the same method. Most of those were relaxed by a learned potential and then loosely by DFT, which in a few left the potential's cell as it was.", "In our tests the cohesive energies of 22 transition metals missed by 0.4 eV per atom on average, and a compound carries its elements' errors in proportion.", "The states at the Fermi level are averaged over about 0.1 eV.", "A label such as V1 counts that element's sites, in the structure's order.", "The formation energy is relative to bcc V, antiferromagnetic bcc Cr and ferromagnetic bcc Fe.", "r²SCAN puts the magnetic metals Cr, Fe and Co too low in energy beside many of their compounds, so one that has been made can seem unstable, most of all where that element is among its competing phases. In our tests, the formation energies of CoSb, Co₂P, Zr₂Co, HfCo₂, FeGe, FeSi and Cr₃Si lay about 0.1 to 0.2 eV per atom above measured ones, but those of Pt's alloys with Cr or Fe (CrPt₃, FePt, FePt₃ and Fe₃Pt) lay about as far below.", "r²SCAN can give a metal moments that are too large, or that the real one lacks, and can choose the wrong order."], "caution": "Some of these results are doubtful; see the notes after them.", "values": {"formation_energy_eV_per_atom": -0.05, "energy_above_hull_meV_per_atom": 8, "cohesive_energy_eV_per_atom": 4.52, "band_gap_eV": 0.0, "states_at_fermi_level_per_eV_per_atom": 0.68, "unenhanced_sommerfeld_coefficient_mJ_per_K2_per_mol_of_atoms": 1.6, "density_g_per_cm3": 6.84, "volume_Å3_per_atom": 12.6, "magnetic_order": "ferrimagnetic", "kind_of_order_is_decided_in_this_method": false, "net_moment_μB_per_formula_unit": 0.21, "dimensions_of_bonding": 3, "is_polar": false, "nearest_neighbours_Å": {"V–Cr": 2.52, "V–Fe": 2.52}, "neighbours": {"V1": "4 Fe at 2.52 Å, 9 V (4 at 2.58, 1 at 2.88 and 4 at 2.93 Å) and 1 Cr at 2.98 Å", "V2": "4 Cr at 2.52 Å, 9 V (4 at 2.58, 1 at 2.86 and 4 at 2.93 Å) and 1 Fe at 2.98 Å", "Cr": "10 V (8 at 2.52 and 2 at 2.98 Å) and 4 Cr at 2.93 Å", "Fe": "10 V (8 at 2.52 and 2 at 2.98 Å) and 4 Fe at 2.93 Å"}, "lowest_mixture_of_other_formulas": [{"formula": "V3Fe", "space_group": "P4/mmm", "share_of_atoms": 0.619, "formation_energy_eV_per_atom": -0.085, "structure_is_by_analogy": true}, {"formula": "V17Fe", "space_group": "Cmmm", "share_of_atoms": 0.214, "formation_energy_eV_per_atom": -0.027, "structure_is_from": "our own calculations"}, {"formula": "Cr", "share_of_atoms": 0.167}], "energy_above_that_mixture_meV_per_atom": 8}, "structure": {"cell": {"a": 2.927, "c": 8.83}, "sites": [["V", "2g", 0, 0, 0.3371], ["V", "2h", 0.5, 0.5, 0.1621], ["Cr", "1a", 0, 0, 0], ["Fe", "1d", 0.5, 0.5, 0.5]], "relaxed_in": "r²SCAN", "before_relaxation": {"source": "a calculated one from the Alexandria database", "space_group": "P4/mmm", "cell": {"a": 2.909, "c": 8.812}, "sites": [["V", "2g", 0, 0, 0.3378], ["V", "2h", 0.5, 0.5, 0.1632], ["Cr", "1a", 0, 0, 0], ["Fe", "1d", 0.5, 0.5, 0.5]]}}, "notes_on_the_results": {"notes": ["Another order lies about as low in the rougher runs, and the net moment is small, so the kind of order isn't decided.", "Another structure of this formula, one built by analogy with a form of V₄MnFe, in space group C2/m, lies 7 meV per atom below the crystal. That structure has a formation energy of −0.057 eV per atom and 12.4 Å³ per atom, and is listed with 6 atoms in its primitive cell. On its own mesh of k-points, that structure's gap is zero in r²SCAN.", "The relaxed crystal is itself among the listed phases, one from Alexandria."]}, "run_times": {"relaxation_and_ground_state": ["The learned potential PET-OMat, first guess at the structure, which DFT may not use (6 atoms): 7 s on 4 vCPUs (Intel Xeon).", "r²SCAN single point, 2 runs (6 atoms, spin-polarised): 27 s (128 k-points) and 28 s (384 k-points, light settings) on 4 vCPUs (AMD EPYC).", "r²SCAN relaxation, 2 runs (6 atoms, 486 k-points, spin-polarised): 29 s (8 steps) and 29 s (6 steps) on 4 vCPUs (AMD EPYC).", "r²SCAN relaxation, 4 runs (spin-polarised): from 12 s (6 atoms, 1,152 k-points, 5 steps) to 46 s (12 atoms, 243 k-points, 8 steps) on 16 vCPUs (AMD EPYC), summing to 84 s.", "r²SCAN single point, 43 runs: from 8 s (6 atoms, 432 k-points, light settings) to 28 s (12 atoms, 216 k-points, spin-polarised, light settings) on 4 vCPUs (AMD EPYC), summing to 12 min.", "r²SCAN single point, 4 runs (12 atoms, 200 k-points, spin-polarised, light settings): 9 to 10 s each on 16 vCPUs (AMD EPYC), summing to 39 s.", "r²SCAN relaxation (12 atoms, 243 k-points, spin-polarised, 5 steps): 57 s on 16 vCPUs (AMD EPYC).", "r²SCAN single point with band energies (6 atoms, 1,152 k-points, bands at 256 k-points, spin-polarised): 11 s on 16 vCPUs (AMD EPYC).", "Together these used 1.8 vCPU-hours."]}}